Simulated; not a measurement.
{"formula": "Ag7AsS6", "space_group": "P2_13", "property": "relaxed structure and ground state", "method": {"name": "LAK", "program": "VASP 6.6.1", "in_general": "The crystal is relaxed with density functional theory in VASP, a plane-wave PAW code, using LAK, a meta-GGA functional, with spin. DFT starts from a learned potential's guess (PET-MAD or PET-OMat) where that lies near the starting structure, and from the starting structure too where the guess goes far. A few collinear magnetic orders are tried wherever a moment survives, and the relaxation keeps the starting symmetry unless such an order lowers it. All this is at 0 K, for perfectly ordered crystals, without zero-point energy, spin–orbit coupling, a Hubbard U or long-range dispersion forces. VASP gives the energies, forces and stresses, and our own optimiser moves the atoms and the cell, with the stress corrected for the finite cutoff."}, "structure": {"cell": {"a": 10.813}, "sites": [["Ag", "4a", 0.3537, 0.3537, 0.3537], ["Ag", "12b", 0.0161, 0.276, 0.0106], ["Ag", "12b", 0.0722, 0.8973, 0.7356], ["As", "4a", 0.7472, 0.7472, 0.7472], ["S", "4a", 0.2228, 0.2228, 0.2228], ["S", "4a", 0.4856, 0.4856, 0.4856], ["S", "4a", 0.8651, 0.8651, 0.8651], ["S", "12b", 0.1333, 0.1244, 0.8612]], "relaxed_in": "LAK", "starting_structure": "a measured one from the Crystallography Open Database", "before_relaxation": {"space_group": "P2_13", "cell": {"a": 10.475}, "sites": [["Ag", "4a", 0.354, 0.354, 0.354], ["Ag", "12b", 0.009, 0.2733, 0.0185], ["Ag", "12b", 0.0746, 0.9034, 0.7349], ["As", "4a", 0.7527, 0.7527, 0.7527], ["S", "4a", 0.2202, 0.2202, 0.2202], ["S", "4a", 0.4868, 0.4868, 0.4868], ["S", "4a", 0.8736, 0.8736, 0.8736], ["S", "12b", 0.1234, 0.1279, 0.8575]]}}, "values": {"volume_Å3_per_atom": 22.58, "density_g_per_cm3": 5.37, "formation_energy_eV_per_atom": -0.243, "band_gap_eV": 1.12, "least_direct_gap_eV": 1.12, "magnetic_order": "none"}, "measured": ["Measured at an unlisted temperature: a = 10.475 Å (Pertlik, Journal of Solid State Chemistry, 1994; COD 9012202). The relaxed volume is 10.0% larger. In the measured cell, the relaxed fractional coordinates put every atom within 0.16 Å of its measured place."], "notes_on_the_results": {"notes": ["Relaxed Ag₇AsS₆: space group P2_13, 56 atoms in the primitive cell, 22.58 Å³ per atom, 5.37 g/cm³", "Neighbours: Ag1 has 2 S at 2.45 and 2.47 Å (180° apart) and 3 Ag at 3.11 Å. Ag2 has 4 S (2 at 2.59, 1 at 2.63 and 1 at 3.25 Å) and 2 Ag at 3.05 and 3.12 Å [AgS₄, with angles of 90 to 130°]. Ag3 has 4 S at 2.57 to 2.88 Å and 3 Ag (1 at 3.05, 1 at 3.11 and 1 at 3.12 Å) [AgS₄, with angles of 93 to 133°]. As has 4 S (3 at 2.19 and 1 at 2.21 Å) [AsS₄ tetrahedron]. S1 has 7 Ag (1 at 2.45, 3 at 2.57 and 3 at 3.25 Å). S2 has 7 Ag (1 at 2.47, 3 at 2.59 and 3 at 2.86 Å). S3 and S4 have 1 As at 2.19 to 2.21 Å and 3 Ag at 2.59 to 2.88 Å.", "Formation energy: −0.243 eV per atom, from fcc Ag (space group Fm-3m), grey As (space group R-3m) and orthorhombic S₈ (space group Fddd).", "Magnetism: no moments survive from a start with parallel spins.", "Band gap (LAK): 1.12 eV, direct, at Γ."]}, "run_times": {"this_calculation": ["The learned potential PET-MAD, first guess at the structure, which DFT may not use (56 atoms): 13 s on 4 vCPUs (AMD EPYC).", "VASP, LAK single point, 2 runs (56 atoms): 15 min (4 k-points, spin-polarised, light settings) and 21 min (3×3×3 k-mesh) on 16 vCPUs (AMD EPYC).", "The learned potential PET-OMat, finite-difference Hessian to precondition DFT's relaxation (56 atoms): 16 s on 4 vCPUs (Intel Xeon).", "VASP, LAK relaxation (56 atoms, 4 k-points, 9 steps): 66 min on 16 vCPUs (AMD EPYC).", "VASP, LAK single point with band energies (56 atoms, 3×3×3 k-mesh, bands at 27 k-points): 93 min on 16 vCPUs (AMD EPYC).", "Together these used 52 vCPU-hours."]}}